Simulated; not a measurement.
{"formula": "Sr6Ir(CN2)2N3", "space_group": "P2_12_12", "property": "refractive index and optical absorption", "method": {"name": "r²SCAN by independent particles, moved to HSE06's gap, without excitons, local fields, phonons or spin–orbit coupling", "program": "dft", "known_error": "We have no test on magnets, and in our tests on 54 other crystals with direct gaps over 1.2 eV, it missed the refractive index measured below the gap by 3% on average."}, "notes": ["In a magnet one shift for all transitions is crude, and those within an ion's own shell, which colour many such crystals, are missing. If p, d or f levels of Ir form a band edge, spin–orbit coupling mixes them, which can brighten a weak or forbidden transition, though not one that parity forbids.", "Spin–orbit coupling, which is left out, may change the gap and this spectrum.", "The onsets share the error of HSE06's gap. In our one test on a magnet of a 4d or 5d metal HSE06's gap was about 2 eV wider than the measured one, and in 44 magnetic insulators of 3d metals it missed by 0.7 eV on average.", "The remaining notes are on the crystal's structure and ground state.", "With spin–orbit coupling a gap in r²SCAN is usually too narrow, so it needn't be nearer the real one than the gap without.", "The magnetic orders were compared without spin–orbit coupling, which is strong on Ir, and can change which is lowest.", "r²SCAN can choose the wrong magnetic order, or give one to a crystal that really has none."], "caution": "The crystal's structure or ground state is in some doubt; see the notes after the results.", "values": {"refractive_index_at_long_wavelengths": 2.39, "electronic_permittivity": 5.73, "refractive_index_at_589_nm": 2.72, "refractive_index_at_589_nm_by_polarisation": {"along a": 2.86, "along b": 2.36, "along c": 2.93}, "birefringence_at_long_wavelengths": 0.329, "birefringence_at_589_nm": 0.568, "abbe_number": null, "onset_of_direct_absorption_at_1_per_μm_eV": 1.72, "onset_above_band_gap_eV": 0.0, "onset_of_direct_absorption_at_10_per_μm_eV": 1.77, "direct_absorption_at_589_nm_per_μm": 4.8, "efficiency_of_an_ideal_solar_cell_0.5_μm_thick_by_direct_absorption_percent": 28.1}, "structure": {"cell": {"a": 9.947, "b": 14.644, "c": 3.866}, "sites": [["Sr", "4c", 0.0698, 0.3898, 0.4423], ["Sr", "4c", 0.0938, 0.836, 0.9918], ["Sr", "4c", 0.2444, 0.5591, 0.9437], ["Ir", "2a", 0, 0, 0.5196], ["C", "4c", 0.2287, 0.2212, 0.6825], ["N", "2b", 0, 0.5, 0.9366], ["N", "4c", 0.1348, 0.2483, 0.8619], ["N", "4c", 0.1691, 0.6948, 0.4689], ["N", "4c", 0.1772, 0.9444, 0.5266]], "relaxed_in": "r²SCAN", "starting_structure": "a guess, made by putting other elements into another crystal's structure, and relaxing or resizing it with learned potentials"}, "ground_state": {"method": "r²SCAN", "program": "dft", "energy_above_hull_meV_per_atom": 0, "magnetic_order": "antiferromagnetic"}, "notes_on_the_results": {"notes": ["Every transition is moved up by 0.62 eV, which makes the least direct gap 1.72 eV, as in HSE06. That is also its band gap, to within 0.02 eV.", "The transition across r²SCAN's least direct gap is weak: its Kane energy 2|p|²/m is 0.13 eV, as a mean over polarisations (0.09 along a, 0.01 along b and 0.30 along c). That is summed over the 4 transitions within about 0.03 eV of the lowest. The first transition at that point whose mean Kane energy is 1 eV or more lies 2.20 eV higher. But absorption is strong just above that gap, so the transition across the least direct gap doesn't describe the edge.", "The polarisations' onsets lie close together: their spread, from where one reaches 1 per μm to where all do, is 0.03 eV.", "Up to 9 eV, the mean ε₂, smoothed by 0.1 eV, has 6 peaks, of which the lowest in energy and the most prominent are 1.9 at 1.8 eV, 4.2 at 2.5 eV, 6.3 at 3.9 eV and 5.0 at 6.8 eV.", "Light of 589 nm lies above the direct gap, so the index there is the real part of a complex one, which we haven't tested and which can change fast with the wavelength. The mean index doesn't rise from 656 nm to 486, where it is 2.37 and 2.24, so it has no Abbe number.", "Sunlight (AM1.5G) offers 22.1 mA/cm² above the band gap of 1.71 eV, of which a film 500 nm thick on a mirror, with no reflection at its front, absorbs 21.6. With only the radiative loss of a perfect absorber with that gap, a film's efficiency would be 28.1%.", "The remaining notes are on the crystal's structure and ground state.", "The ground state's band edges weren't searched for again with spin–orbit coupling, so its gap with that may be too wide.", "Without a U, the gap in r²SCAN of a compound with moments on an open d shell can be several times too narrow."]}, "run_times": {"this_property": ["HSE06 single point with band energies (64 atoms, 4 k-points, bands at 6 k-points, spin-polarised): 1.7 min on 32 vCPUs (AMD EPYC).", "r²SCAN single point with independent-particle optics (64 atoms, 36 k-points, 18-point k-mesh for the optics, 603 bands, k·p interpolation between the k-points, spin-polarised): 6.2 min on 16 vCPUs (AMD EPYC).", "r²SCAN single point with independent-particle optics (64 atoms, 36 k-points, 1 k-point for the optics, 225 empty bands, spin-polarised): 4.1 min on 16 vCPUs (AMD EPYC).", "Together these used 3.7 vCPU-hours."]}}